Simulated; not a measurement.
{"formula": "CaAl2As2O7", "space_group": "R32", "property": "point defect", "of": {"defect": "Al vacancy"}, "method": {"name": "r²SCAN supercell at one k-point, searched from several starting structures in PBEsol, corrected for its size, and set against HSE06's band edges", "program": "VASP 6.6.1, with our DFT code for the band edges and the permittivity, and pydefect 0.10.1 for the correction"}, "notes": ["Charges from +3 to −3 were calculated, in a supercell of 48 atoms whose images lie 9.7 Å apart. There, at one mean-value k-point, away from Γ, VASP relaxed 45 defect structures with PBEsol, and then, with r²SCAN, the best at each charge that the defect held. A relaxation stops, often at its first step in the second functional, once it is predicted to gain under 4 meV more in the first or 8 meV in the second, and that gain is counted. One that runs out of steps may have up to 50 meV left. The size correction (after Kumagai and Oba) uses a static permittivity of 5.3 to 7.9 by axis.", "Only the nearest neighbours are listed, so longer bonds may be left out.", "The remaining notes are on the crystal's structure and ground state.", "The gap in r²SCAN is typically 20 to 30% too narrow, by our tests."], "caution": "Some of these results are doubtful; see the notes after them.", "structure": {"cell": {"a": 5.112, "c": 22.973}, "sites": [["Ca", "3a", 0, 0, 0], ["Al", "6c", 0, 0, 0.4262], ["As", "6c", 0, 0, 0.2293], ["O", "3b", 0, 0, 0.5], ["O", "18f", 0.0134, 0.3859, 0.9352]], "relaxed_in": "r²SCAN", "starting_structure": "a calculated one from the Open Quantum Materials Database"}, "values": {"stable_charges": null, "transition_levels": null, "formation_energy_with_fermi_level_at_valence_band_top_eV": null, "formation_energy_with_fermi_level_in_mid_gap_eV": null}, "ground_state": {"method": "r²SCAN", "program": "our DFT code", "energy_above_hull_meV_per_atom": 18, "magnetic_order": "none"}, "notes_on_the_results": {"notes": ["The band edges are HSE06's, by our DFT code, 5.5 eV apart. Aligned by the mean electrostatic potential, HSE06's valence-band top lies 0.52 eV below r²SCAN's, and its conduction-band bottom 0.34 eV above r²SCAN's, whose gap is 4.68 eV with the supercell's settings. Unless it is said below, a deep level stays put while those edges move, so its depth changes by that edge's shift.", "The defect's levels aren't settled, since at a charge of +3, +1, −1 and −2 the whole cell rearranged. Started from the same rearrangement, the perfect supercell gains nothing that matters in PBEsol, so the rearrangement is the defect's own, and reaches too far for this cell.", "The study goes on without counting those runs of the defect, so none of the numbers below is settled. As the Fermi level rises through the gap, the defect's charge goes from 0 to −2, then −3. (0/−2) isn't settled: it comes out 1.45 eV above the valence-band top and 4.09 eV below the conduction-band bottom, but would move towards the trapped hole's level by as much as that one is too deep, divided by its change of charge. The crossing (0/−3) doesn't depend on that, and lies 2.14 eV above the valence-band top. (−2/−3) lies 3.53 eV above the valence-band top and 2.01 eV below the conduction-band bottom: its hole traps itself on and around one As (one with 4 O neighbours). That comes from the closed shell's own orbital, counted from the band edge, which avoids the self-interaction that spreads such a carrier. This level moves with that edge, so HSE06's shift is no part of its depth. In our tests a carrier that spreads this far over its neighbours came out 0.2 to 0.3 eV too deep in a cell of the usual size.", "At a charge of −3, one O atom nearby moves 1.2 Å, and then has 1 Al at 1.72 Å and 1 As at 1.97 Å, while one other O atom moves 0.8 Å away from the site. At a charge of 0, with one unpaired electron and 60% of the atoms' spin on two O and one As, one O atom nearby moves 1.4 Å, and then has 1 O at 1.46 Å, while 2 other O atoms move 0.8 to 0.9 Å. At a charge of −2 the defect has the trapped hole. 32% of its orbital is on one As, with 55% in all on three O nearby. The As's 4 bonds to O, of 1.85 to 2.12 Å, shorten by between 0.06 and 0.23 Å.", "Formation energy, not settled: 3.78 eV with the Fermi level in mid-gap (6.42 eV at the valence-band top and −3.77 eV at the conduction-band bottom), under the conditions of growth that favour the defect most, with a chemical potential, counted from the element at 0 K, of −5.04 eV for Al, in equilibrium with elemental As, solid Al₂O₃ from the Materials Project and solid Al₄As₂O₉ (structure by analogy). Where the energy is below zero, the defect would form until it had moved the Fermi level. These energies put the crystal 18 meV per atom above its competing phases of other formulas, which is within the functional's error, so it is taken as level with them, which narrows the chemical potentials' range or fixes them.", "At a charge of −2 the defect can capture an electron from the conduction-band bottom, which frees 2.01 eV. Its luminescence isn't settled, since its levels aren't, so these numbers are only for information. The atoms then move, by 3.6 amu^½ Å in mass-weighted distance, and give 1.71 eV to phonons, so the emission peaks at 0.30 eV. Of that relaxation, 0.75 eV is the correction for the cell's size, mostly for the ions' polarisation beyond it. The motion and its forces are only those within the cell. By the forces that set off that motion, the phonons' mean energy is 67 meV, and so the Huang–Rhys factor is 26. That makes the band 0.80 eV wide at half its height in the cold, and 0.86 eV at 300 K. The two states' parabolas cross 0.01 eV up, which is the classical barrier to capture without light. Any error in HSE06's gap passes into these energies.", "At a charge of +3, +1, −1 and −2 at least one starting structure didn't settle, or rearranged the whole cell, and is left out. At a charge of −1 or above, the vacancy's holes can bond the anions around it in many ways. So further starting structures brought those anions together, or moved one towards the empty site. The most promising new structures, if any, were also relaxed in r²SCAN, and count where it finds them clearly lower. A still lower one isn't ruled out. At a charge of +1, r²SCAN's own state would be stable. It is left out, since this method can't put a further hole's energy on the same footing as the trapped first one's, so the defect may well turn positive.", "These further numbers aren't settled. States at a charge of +3, +1, −1 and −2 aren't counted, since the whole cell rearranged. If they are counted, then by r²SCAN's own states, at +3, +2, +1, 0, −1, −2 and −3, without the trapped one, (+3/−1) lies 0.96 eV above the valence-band top, (−1/−3) lies 1.83 eV below the conduction-band bottom, the uncounted state at a charge of +1 misses being stable by 0.12 eV and the uncounted state at a charge of −2 misses being stable by 0.44 eV. The formation energy in mid-gap is then 2.66 eV, under the conditions of growth that favour the defect most."], "on_the_method": {"known_error": "This sort of defect wasn't checked systematically, but donors' levels deeper than 0.1 eV were 0.4 eV from measured ones on average, and anion vacancies' 0.6 eV; formation energies were 0.5 eV off for Schottky and Frenkel pairs, nearly all in halides, and a like calculation of neutral oxygen vacancies was 0.8 eV off."}}, "run_times": {"this_property": ["Our DFT code, r²SCAN single point (12 atoms, 49 k-points): 7 s on 4 vCPUs (AMD EPYC).", "Our DFT code, HSE06 single point with band energies (12 atoms, 32 k-points, bands at 2 k-points): 30 s on 16 vCPUs (AMD EPYC).", "Our DFT code, r²SCAN single point with band energies (12 atoms, 108 k-points, bands at 4 k-points): 9 s on 4 vCPUs (AMD EPYC).", "Our DFT code, r²SCAN DFPT Γ-point phonons, permittivity and Born charges with their ground state (12 atoms, 49 k-points, further k-points of its own for the field's response): 20 s on 16 vCPUs (AMD EPYC).", "pydefect, finite-size charge corrections, 61 runs: 2 to 3 s each on 4 vCPUs, summing to 2.2 min.", "Its runs, timed or not, include those on the perfect crystal, and any on an element, but not those behind its hull of competing phases."]}}